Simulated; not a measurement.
{"formula": "Hf3Fe8In", "space_group": "R3m", "property": "plasma frequency and Fermi velocity", "method": {"name": "r²SCAN", "program": "The DFT code and BoltzTraP2 26.3.1", "known_error": "In our tests on 28 metals, its plasma frequencies missed the measured ones by 13% in the median and were mostly too high, most of all in the magnets Fe and FeSn, at 1.7 and 2.6 times the measured."}, "notes": ["BoltzTraP2 interpolated the bands from 396 irreducible k-points. The sums over the Fermi surface are at 300 K, without spin–orbit coupling. The plasma frequency is Drude's, unscreened. All electrons are taken to have one mean free path λ, which isn't calculated. Correlations that make electrons heavier are left out.", "These are the figures of the magnetic order that is given, and can change much with that order.", "The remaining notes are on the crystal's structure and ground state.", "r²SCAN puts the magnetic metals Cr, Fe and Co too low in energy beside many of their compounds, so one that has been made can seem unstable, most of all where that element is among its competing phases.", "r²SCAN can give a metal moments that are too large, or that the real one lacks, and can choose the wrong order."], "values": {"plasma_frequency_eV": 2.77, "rms_fermi_velocity_1e5_m_per_s": 2.58, "resistivity_times_mean_free_path_1e-16_ohm_m2": 20.2, "lowest_plasma_frequency_eV": 2.76, "highest_plasma_frequency_eV": 2.77, "resistivity_times_mean_free_path_along_best_axis_1e-16_ohm_m2": 19.7, "resistivity_times_mean_free_path_along_worst_axis_1e-16_ohm_m2": 21.1, "spin_polarisation_of_current_percent": 47}, "structure": {"cell": {"a": 4.965, "c": 24.339}, "sites": [["Hf", "3a", 0, 0, 0], ["Hf", "3a", 0, 0, 0.1259], ["Hf", "3a", 0, 0, 0.5025], ["Fe", "3a", 0, 0, 0.3136], ["Fe", "3a", 0, 0, 0.8132], ["Fe", "9b", 0.1656, 0.8344, 0.3975], ["Fe", "9b", 0.1676, 0.8324, 0.8959], ["In", "3a", 0, 0, 0.627]], "relaxed_in": "r²SCAN", "starting_structure": "a guess, made by putting other elements into a known structure and scaling its cell"}, "ground_state": {"method": "r²SCAN", "program": "dft", "energy_above_hull_meV_per_atom": 12, "magnetic_order": "ferrimagnetic"}, "notes_on_the_results": {"notes": ["The plasma frequency is 2.77 eV in the ab plane and 2.76 along c, with a root mean square of 2.77.", "The resistivity times λ is 19.7 × 10⁻¹⁶ Ω m² in the ab plane and 21.1 along c, with a harmonic mean of 20.2.", "The mean plasma frequency is 2.37 eV for the majority spin and 1.43 eV for the minority spin, which add in squares. In these sums the two spins have 0.24 and 0.40 states per eV and atom, with root-mean-square velocities of 3.60 and 1.69 × 10⁵ m/s. With one relaxation time, the current's spin polarisation is 47%, in favour of the majority spin."]}, "run_times": {"this_property": ["r²SCAN single point with band energies, 5 runs (12 atoms, 512 k-points, spin-polarised): from 29 s (bands at 58 k-points) to 80 s (bands at 396 k-points) on 16 vCPUs, summing to 5.0 min.", "BoltzTraP2, band interpolation and Boltzmann transport, 3 runs (12 atoms): from 6 s (14 bands, 58 irreducible k-points) to 7 s (15 bands, 396 irreducible k-points) on 4 vCPUs (AMD EPYC), summing to 20 s.", "Together these used 81 vCPU-minutes."]}}